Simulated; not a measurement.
{"formula": "LiCr2TiSe6", "space_group": "P-3m1", "property": "orbital make-up of the electronic states", "method": {"name": "r²SCAN+rVV10, with Löwdin's projections of the states", "program": "our DFT code", "known_error": "In our tests on 61 crystals, our DFT code and VASP agreed within 0.05 eV on a centre and 1 point on a share nine times in ten, but another choice of orbitals often changes a share by 10 to 60% of itself, and typically moves a centre by 0.1 eV, or by 0.3 for an early metal's d and 0.7 for a metal's p."}, "notes": ["Our DFT code projects the states on free atoms' orbitals, made orthogonal by Löwdin's method, and our own script averages over energy, so counts and shares are approximate.", "A shell's centre is the mean energy of the middle 80% of its filled states, over all its element's atoms, and its marks are the means around their 10% and 90% points. Its count includes its share of the bonds, so a formally empty shell has one too.", "Energies are from the Fermi level, and states are counted down to −17 eV. A shell may have gaps between its marks, so its centre is a mean and needn't be a level. Weight in a distant band can pull a mark far out, and the centre too.", "Densities of states are of both spins, and are converged to about 5%, except beside narrow peaks and in dips. Those at the Fermi level are averaged over about 0.1 eV, so beside a steep edge they take in its tail.", "The rest of the states lies in shells that aren't named, such as most elements' outer s, or in no orbital, as between the atoms. Most metals' empty p shells aren't projected on, so their neighbours' counts and shares take in part of that weight.", "These states are calculated without spin–orbit coupling, which would split Se 4p.", "The remaining notes are on the crystal's structure and ground state.", "Without a U, r²SCAN+rVV10 can turn an insulating sulfide or selenide with moments into a metal, as r²SCAN did GaV₄S₈ in our tests, though most such metals had no gap in HSE06 either.", "r²SCAN+rVV10 can give a metal moments that are too large, or that the real one lacks, and can choose the wrong order."], "caution": "The crystal's structure or ground state is in some doubt; see the notes after the results.", "values": {"filled_shells": {"Cr 3d": {"electrons_per_atom": 4.8, "centre_eV": -1.99, "lower_mark_eV": -4.7, "upper_mark_eV": -0.6}, "Ti 3d": {"electrons_per_atom": 2.7, "centre_eV": -2.86, "lower_mark_eV": null, "upper_mark_eV": -1.2}, "Se 4p": {"electrons_per_atom": 4.6, "centre_eV": -2.79, "lower_mark_eV": -4.7, "upper_mark_eV": -0.9}}, "states_at_the_fermi_level_per_eV_per_atom": 0.3, "mean_states_per_eV_per_atom_in_ranges_from_the_fermi_level": {"−1.5 to 0 eV": 0.66, "−0.3 to 0 eV": 0.36, "0 to 0.3 eV": 0.25, "0 to 1.5 eV": 0.33}, "shares_at_the_fermi_level_percent": {"Se 4p": 71, "Cr 3d": 23, "Ti 3d": 3, "the rest": 3}, "states_at_the_fermi_level_per_eV_per_atom_of_its_element": {"Cr 3d": 0.34, "Ti 3d": 0.1, "Se 4p": 0.35}}, "structure": {"cell": {"a": 3.583, "c": 17.958}, "sites": [["Li", "1a", 0, 0, 0], ["Cr", "2c", 0, 0, 0.1786], ["Ti", "1b", 0, 0, 0.5], ["Se", "2d", "1/3", "2/3", 0.0958], ["Se", "2d", "1/3", "2/3", 0.4165], ["Se", "2d", "1/3", "2/3", 0.7448]], "relaxed_in": "r²SCAN+rVV10", "starting_structure": "a calculated one, made by putting other elements into a structure from the Materials Project or the Crystallography Open Database and relaxing it with the learned potential PET-OMat"}, "ground_state": {"method": "r²SCAN+rVV10", "program": "our DFT code", "energy_above_hull_meV_per_atom": 22, "magnetic_order": "antiferromagnetic", "kind_of_order_is_decided_in_this_method": false}, "notes_on_the_results": {"notes": ["Part of Ti 3d lies far down, among the s bands, which pull its lower mark down to −7.0 eV, so that isn't given as a value.", "Within 1.5 eV of the Fermi level the density of states, per eV and atom and averaged over about 0.1 eV, is highest (0.97) at +1.45 eV. Within 1.5 eV of the Fermi level it is lowest (0.10) at +1.20 eV.", "The remaining notes are on the crystal's structure and ground state.", "The crystal's relaxation moved far from the starting structure.", "The magnetic order is undecided, since the lowest states are too close to rank with confidence."]}, "run_times": {"this_property": ["Our DFT code, r²SCAN+rVV10 single point with density of states (20 atoms, 363 k-points, 1,323-point k-mesh for the density of states, spin-polarised): 3.7 min on 16 vCPUs (Intel Xeon)."]}}